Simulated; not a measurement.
{"formula": "Rb2PtCl4F2", "space_group": "I4/mmm", "property": "electric field gradients and quadrupole couplings", "method": {"name": "r²SCAN+rVV10", "program": "dft", "known_error": "In our tests on 74 crystals, 83 quadrupole couplings of various elements lay typically 10% from the measured ones, and within 25% four times in five, though small ones can be far off."}, "notes": ["The gradients are for atoms at rest. Vzz is the tensor's principal value of largest size. A coupling is the size of eQVzz/h, for the isotope's tabulated quadrupole moment Q (Stone, IAEA, INDC(NDS)-0833, 2021).", "Spin–orbit coupling is left out, which can move the gradients at and beside Pt. In our tests it moved some heavy elements' by next to nothing, and Bi's in Bi₂Se₃ by over half.", "The remaining notes are on the crystal's structure and ground state.", "In our tests on compounds of Rh, Ir, Pd, Pt or Au with oxygen or a halogen, the gap in r²SCAN+rVV10 was typically 30 to 50% narrower than HSE06's, which may itself be too wide.", "With spin–orbit coupling a gap in r²SCAN+rVV10 is usually too narrow, so it needn't be nearer the real one than the gap without."], "values": {"sites": {"Rb": {"Vzz_1e21_V_per_m2": -1.63, "asymmetry": 0.0, "isotope": "87Rb", "quadrupole_coupling_size_MHz": 5.26, "highest_NQR_line_MHz": 2.63}, "Pt": {"Vzz_1e21_V_per_m2": null}, "Cl": {"Vzz_1e21_V_per_m2": 25.8, "asymmetry": 0.07, "Vzz_axis": "at right angles to c (towards a neighbouring Pt)", "isotope": "35Cl", "quadrupole_coupling_size_MHz": 50.9, "highest_NQR_line_MHz": 25.5}, "F": {"Vzz_1e21_V_per_m2": 22.3, "asymmetry": 0.0}}}, "structure": {"cell": {"a": 6.733, "c": 9.53}, "sites": [["Rb", "4d", 0, 0.5, 0.25], ["Pt", "2a", 0, 0, 0], ["Cl", "8h", 0.2434, 0.2434, 0], ["F", "4e", 0, 0, 0.2061]], "relaxed_in": "r²SCAN+rVV10", "starting_structure": "a calculated one, made by putting other elements into a structure from the Materials Project or the Crystallography Open Database and relaxing it with the learned potential PET-OMat"}, "ground_state": {"method": "r²SCAN+rVV10", "program": "dft", "energy_above_hull_meV_per_atom": 43, "magnetic_order": "none"}, "notes_on_the_results": {"notes": ["In 10²¹ V/m², Vzz comes out as +1.98 (asymmetry 0.00) at Pt. That isn't given as a value, since it's what is left of large parts that cancel, on which our codes have disagreed.", "Among the atoms of Cl, Vzz lies along 2 different directions.", "By Löwdin's projections, Cl's p orbital along the axis of Vzz holds 1.53 electrons, and the two across it 1.96 each on average. These counts move charge from anions to cations, so they compare only between sites with like neighbours, and to about 0.03 electron. In our tests such counts followed large changes of a gradient, but not always those of about 10%."]}, "run_times": {"this_property": ["r²SCAN+rVV10 single point with electric field gradients (9 atoms, 200 k-points): 20 s on 4 vCPUs (Intel Xeon).", "r²SCAN+rVV10 single point (9 atoms, 200 k-points): 28 s on 4 vCPUs (Intel Xeon).", "Together these used 3.2 vCPU-minutes."]}}